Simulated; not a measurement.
{"formula": "K5HF4", "space_group": "C2/m", "property": "band gap", "method": {"name": "HSE06, without phonons or spin–orbit coupling, but for the values that name the coupling", "program": "dft"}, "notes": ["Coordinates of k are in the reciprocal axes of the conventional cell."], "values": {"band_gap_eV": 5.35, "gap_type": "indirect", "valence_top_at": "zone-boundary point k = (0.5, 0.5, −0.5)", "conduction_bottom_at": "zone-boundary point k = (0, 0, 0.5)", "least_direct_gap_eV": 5.88, "least_direct_gap_at": "zone-boundary point k = (0, 0, 0.5)", "band_gap_with_spin_orbit_eV": 5.35}, "structure": {"cell": {"a": 12.589, "b": 3.798, "c": 9.299, "beta": 119.52}, "sites": [["K", "2a", 0, 0, 0], ["K", "4i", 0.2017, 0, 0.8053], ["K", "4i", 0.3959, 0, 0.6046], ["H", "2c", 0, 0, 0.5], ["F", "4i", 0.201, 0, 0.2973], ["F", "4i", 0.4013, 0, 0.0992]], "relaxed_in": "r²SCAN", "starting_structure": "a calculated one from the Alexandria database"}, "ground_state": {"method": "r²SCAN", "program": "dft", "energy_above_hull_meV_per_atom": 3, "band_gap_eV": 4.59, "magnetic_order": "none"}, "notes_on_the_results": {"notes": ["Spin–orbit coupling doesn't change the gap in r²SCAN on this structure, and so is taken not to change HSE06's."], "on_the_method": {"known_error": "In our tests on ten ionic halides to which it gave 4 to 6 eV, HSE06 was 1.1 to 2.6 eV narrower than the measured band gap."}}, "run_times": {"this_property": ["HSE06 single point with band energies (10 atoms, 30 k-points, bands at 4 k-points): 14 s on 16 vCPUs (Intel Xeon).", "r²SCAN+SOC single point with band energies (10 atoms, 48 k-points, with a search for the band edges over many further k-points): 14 s on 16 vCPUs (Intel Xeon).", "Together these used 7.5 vCPU-minutes.", "Of these, the runs added for a study of the band edges with spin–orbit coupling (methods run: r²SCAN+SOC) used 3.7 vCPU-minutes.", "A calculation may also rest on runs that weren't added for it."]}}